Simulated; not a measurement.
{"formula": "Ba4Nb4O11", "space_group": "Cmmm", "property": "orbital make-up of the electronic states", "method": {"name": "r²SCAN, with Löwdin's projections of the states", "program": "our DFT code", "known_error": "In our tests on 61 crystals, our DFT code and VASP agreed within 0.05 eV on a centre and 1 point on a share nine times in ten, but another choice of orbitals often changes a share by 10 to 60% of itself, and typically moves a centre by 0.1 eV, or by 0.3 for an early metal's d and 0.7 for a metal's p."}, "notes": ["Our DFT code projects the states on free atoms' orbitals, made orthogonal by Löwdin's method, and our own script averages over energy, so counts and shares are approximate.", "A shell's centre is the mean energy of the middle 80% of its filled states, over all its element's atoms, and its marks are the means around their 10% and 90% points. Its count includes its share of the bonds, so a formally empty shell has one too.", "What a shell has below the lowest energy that is counted, as in the 2s bands of N, O and F, is left out, so its count can be short.", "Energies are from the Fermi level, and states are counted down to −12 eV, or −17 for Ba 5p. A shell may have gaps between its marks, so its centre is a mean and needn't be a level. Weight in a distant band can pull a mark far out, and the centre too.", "Densities of states are of both spins, and are converged to about 5%, except beside narrow peaks and in dips. Those at the Fermi level are averaged over about 0.1 eV, so beside a steep edge they take in its tail.", "The rest of the states lies in shells that aren't named, such as most elements' outer s, or in no orbital, as between the atoms. Most metals' empty p shells aren't projected on, so their neighbours' counts and shares take in part of that weight.", "The empty d shell of Ba is projected on for the shares, and not for the counts.", "The d shell of Ba is wide enough to take in part of the neighbours' states, so its weight at the Fermi level can be too high.", "These states are calculated without spin–orbit coupling, which would split Ba 5p.", "The remaining notes are on the crystal's structure and ground state.", "Without a U, r²SCAN can turn an insulating oxide or halide with moments into a metal.", "r²SCAN can give a metal moments that are too large, or that the real one lacks, and can choose the wrong order."], "caution": "The crystal's structure or ground state is in some doubt; see the notes after the results.", "values": {"filled_shells": {"Ba 5p": {"electrons_per_atom": 5.9, "centre_eV": -13.82, "lower_mark_eV": -14.1, "upper_mark_eV": -12.4}, "Nb 4d": {"electrons_per_atom": 3.0, "centre_eV": -4.52, "lower_mark_eV": -7.7, "upper_mark_eV": -0.3}, "O 2p": {"electrons_per_atom": 5.0, "centre_eV": -5.63, "lower_mark_eV": -7.4, "upper_mark_eV": -4.3}}, "states_at_the_fermi_level_per_eV_per_atom": 0.28, "mean_states_per_eV_per_atom_in_ranges_from_the_fermi_level": {"−1.5 to 0 eV": 0.21, "−0.3 to 0 eV": 0.29, "0 to 0.3 eV": 0.31, "0 to 1.5 eV": 0.44}, "shares_at_the_fermi_level_percent": {"Nb 4d": 78, "O 2p": 13, "Ba 5d": 6, "the rest": 3}, "states_at_the_fermi_level_per_eV_per_atom_of_its_element": {"Ba 5d": 0.077, "Nb 4d": 1.02, "O 2p": 0.065}}, "structure": {"cell": {"a": 8.184, "b": 8.239, "c": 8.186}, "sites": [["Ba", "8o", 0.2508, 0, 0.2497], ["Nb", "4i", 0, 0.2503, 0], ["Nb", "4j", 0, 0.2506, 0.5], ["O", "2a", 0, 0, 0], ["O", "2b", 0.5, 0, 0], ["O", "2c", 0.5, 0, 0.5], ["O", "4e", 0.25, 0.25, 0], ["O", "4f", 0.25, 0.25, 0.5], ["O", "8n", 0, 0.2467, 0.2512]], "relaxed_in": "r²SCAN", "starting_structure": "a calculated one from the Open Quantum Materials Database"}, "ground_state": {"method": "r²SCAN", "program": "our DFT code", "energy_above_hull_meV_per_atom": 93, "magnetic_order": "antiferromagnetic", "kind_of_order_is_decided_in_this_method": false}, "notes_on_the_results": {"notes": ["Within 1.5 eV of the Fermi level the density of states, per eV and atom and averaged over about 0.1 eV, is highest (0.74) at +1.45 eV. Unaveraged, it is under 0.002, as in a gap or a very light band, from about −3.76 to −1.26 eV.", "The remaining notes are on the crystal's structure and ground state.", "The magnetic order is undecided, since the lowest states are too close to rank with confidence."]}, "run_times": {"this_property": ["Our DFT code, r²SCAN single point with density of states, 2 runs (38 atoms, 5×5×5 k-mesh, 9×9×9 k-mesh for the density of states, spin-polarised): 5.8 to 6.7 min each on 16 vCPUs (AMD EPYC).", "Of these, the runs added for the analysis of the shells (methods run: r²SCAN) used 1.8 vCPU-hours.", "Of these, the runs added for the analysis of the Fermi level (methods run: r²SCAN) used 93 vCPU-minutes.", "A calculation may also rest on runs that weren't added for it."]}}